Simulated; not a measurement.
{"material": "amorphous Sn₄₁In₃₃Al₂₆ oxide", "family": "amorphous oxide semiconductors", "design": {"base": "Sn", "second": "In", "second_percent": 33, "third": "Al", "third_percent": 26, "fourth": null, "fourth_percent": 0}, "nominal_atomic_percent": {"Al": 9.61, "In": 12.2, "O": 63.03, "Sn": 15.16}, "method": "One cell of this glass, which learned potentials quenched from the melt and DFT then relaxed. One cell's values scatter about the glass's. Springs kept the hot anions from pairing. So fast a quench leaves more disorder than a real glass has, and the composition may really crystallise or unmix. VASP then calculated the cells in r²SCAN+rVV10 at one k-point, without spin. A cell counts as relaxed if no force is over 0.15 eV/Å. A learned potential proposes how the ions follow a strain or a field, and directions in which it slides are pinned. That can leave one cell's modulus a fifth too high. The moduli are Voigt's averages, an upper bound. Neighbours are counted within 1.32 times the cation's usual distance to its three nearest anions, and their means are over the cations. The mean bond length averages each kind of bond's median. The formation energy is from the elements' crystals and molecules, whose runs had their own cutoff and k-meshes, with no correction. The electrons' responses are plain r²SCAN's. ε∞ is from our DFT code, by perturbation theory on a 3×3×3 mesh, with the cells as VASP had relaxed them. The ions' part of κ is VASP's, with Born charges from a finite field at one k-point. The spectrum is VASP's, of independent electrons on a 3×3×3 mesh, with the empty bands raised by HSE06's shift. Tauc's line is fitted where α is 30,000 to 200,000 per cm, and no gap is given where it ends well below the cells' lowest transitions. The index is at 633 nm, from our DFT code's ε∞, with that spectrum's dispersion.", "check_against_measurements": {"summary": "Against measurements on dense films and bulk glasses of oxides and oxynitrides, this method's mean error, and its root-mean-square error in a change, were: density 1% low and 5% (45 cases); Young's modulus 18% low and 21% (29 cases); index 1% high and 3% (34 cases); dielectric constant κ 3% low and 37% (76 cases); Tauc gap 13% low and 23% (31 cases, and 1 with no value). Over amorphous materials of all sorts, they were 1% high and 2% for 50 bond lengths, and 1% high and 13% for 53 coordination numbers. No formation energy or thermal conductivity was compared. Those cases had ε∞ from VASP's finite field at one k-point, so the index and κ with our DFT code's ε∞ haven't been compared with measurements.", "properties": {"density": {"bar": "met", "least_change_taken_as_resolved": "12%"}, "Young's modulus": {"bar": "missed, with an error in a change of 21% (23% among films), against a bar of 11% and 64% for predicting no change", "least_change_taken_as_resolved": "26%"}, "refractive index": {"bar": "missed, with an error in a change of 4.1% among films, against a bar of 3.5% and 19% for predicting no change", "least_change_taken_as_resolved": "7%"}, "dielectric constant κ": {"bar": "missed, with an error in a change of 37% (45% among films), against a bar of 15% and 90% for predicting no change", "least_change_taken_as_resolved": "57%"}, "mean bond length": {"bar": "missed, with an error in a change of 2.7% among films, against a bar of 2% and 22% for predicting no change", "least_change_taken_as_resolved": "4%"}, "mean coordination number": {"bar": "missed, with an error in a change of 13% (15% among films), against a bar of 10% and 69% for predicting no change", "least_change_taken_as_resolved": "17%"}}}, "atoms_in_the_cell": {"Al": 9, "In": 13, "O": 63, "Sn": 15}, "density_g_per_cm3": 6.188, "youngs_modulus_gpa": 139.978, "mean_coordination": 5.676, "mean_bond_length_angstrom": 2.051, "formation_energy_ev_per_atom": -2.097, "static_dielectric_constant": 14.816, "refractive_index": 2.059, "bulk_modulus_gpa": 121.871, "shear_modulus_gpa": 53.485, "electronic_dielectric_constant": 4.063, "hse06_gap_between_levels_at_gamma_ev": 2.603, "failures": [], "structure_from_the_learned_potential": {"cubic_cell_side_angstrom": 10.677, "positions_angstrom": {"Al": [[9.383, 7.711, 0.023], [3.557, 1.412, 4.1], [8.397, 2.32, 9.634], [4.135, 0.007, 1.753], [5.468, 2.147, 5.963], [6.071, 2.33, 2.828], [1.258, 3.605, 3.505], [4.654, 4.599, 3.361], [8.045, 1.297, 6.455]], "In": [[2.757, 8.88, 4.571], [6.082, 6.54, 5.538], [9.303, 1.678, 2.079], [6.169, 9.755, 4.152], [8.933, 10.135, 8.982], [3.022, 1.359, 7.913], [9.935, 5.583, 8.108], [7.398, 4.526, 0.738], [3.036, 3.074, 0.884], [5.127, 9.691, 7.014], [8.409, 7.002, 3.278], [3.177, 4.464, 6.422], [8.995, 8.908, 5.929]], "O": [[0.893, 5.0, 9.398], [5.251, 9.984, 0.532], [9.579, 5.167, 6.024], [5.654, 3.854, 2.029], [9.659, 2.438, 6.295], [1.895, 1.962, 4.086], [6.258, 6.074, 10.126], [3.904, 1.705, 2.139], [4.957, 8.418, 5.308], [3.888, 1.19, 5.906], [2.252, 1.868, 10.053], [4.409, 6.336, 2.724], [0.361, 0.436, 1.731], [10.228, 9.418, 7.451], [5.004, 2.596, 4.237], [9.021, 0.25, 5.372], [8.992, 7.207, 8.896], [5.102, 8.247, 8.583], [8.028, 1.184, 8.213], [7.532, 5.375, 4.365], [1.474, 4.298, 5.258], [6.378, 0.449, 5.898], [6.863, 3.407, 9.716], [6.448, 8.562, 2.369], [3.852, 5.668, 8.01], [9.65, 7.866, 1.809], [2.245, 7.803, 9.245], [2.077, 3.269, 7.777], [0.453, 5.364, 3.163], [0.742, 6.808, 7.066], [2.943, 4.281, 2.916], [1.011, 3.22, 1.619], [3.949, 7.457, 0.253], [2.809, 9.238, 6.579], [7.727, 8.633, 10.483], [7.164, 6.153, 1.893], [4.536, 0.151, 8.63], [7.171, 2.803, 5.984], [4.834, 3.164, 7.346], [6.179, 0.572, 2.584], [10.365, 9.232, 10.299], [2.005, 10.217, 8.903], [4.708, 5.065, 5.08], [9.302, 5.879, 0.302], [7.771, 2.691, 3.2], [3.924, 10.333, 3.551], [10.222, 2.768, 3.831], [9.406, 3.629, 8.697], [0.789, 10.047, 4.408], [2.782, 10.101, 0.736], [9.11, 3.246, 0.624], [10.068, 7.71, 4.494], [8.729, 10.281, 2.624], [3.999, 4.425, 10.29], [1.764, 5.879, 0.841], [7.476, 9.061, 7.555], [10.28, 1.285, 9.484], [1.074, 1.009, 6.916], [1.794, 8.331, 2.641], [8.059, 0.924, 0.209], [7.444, 8.124, 4.815], [2.363, 6.795, 4.689], [6.635, 5.904, 7.492]], "Sn": [[0.243, 2.531, 7.971], [5.483, 4.544, 8.717], [5.567, 7.096, 1.27], [3.794, 9.257, 9.83], [6.962, 7.495, 8.765], [1.089, 0.258, 10.549], [8.581, 3.733, 4.875], [2.309, 6.365, 2.675], [10.663, 9.331, 2.697], [2.751, 5.952, 9.714], [7.2, 10.084, 1.19], [0.087, 4.635, 0.59], [0.498, 6.095, 5.164], [1.331, 8.677, 7.726], [0.244, 1.174, 5.115]]}}, "structure_relaxed_by_dft": {"cubic_cell_side_angstrom": 10.668, "positions_angstrom": {"Al": [[9.378, 7.703, 0.029], [3.552, 1.409, 4.093], [8.385, 2.321, 9.619], [4.126, 0.01, 1.757], [5.461, 2.145, 5.957], [6.056, 2.33, 2.82], [1.249, 3.599, 3.496], [4.642, 4.592, 3.363], [8.034, 1.289, 6.442]], "In": [[2.77, 8.866, 4.565], [6.076, 6.538, 5.533], [9.301, 1.675, 2.072], [6.19, 9.746, 4.153], [8.918, 10.13, 8.996], [3.025, 1.368, 7.916], [9.907, 5.584, 8.088], [7.39, 4.515, 0.755], [3.04, 3.081, 0.89], [5.113, 9.679, 7.011], [8.438, 6.962, 3.286], [3.177, 4.457, 6.413], [8.989, 8.887, 5.937]], "O": [[0.884, 5.004, 9.37], [5.241, 10.004, 0.523], [9.576, 5.156, 6.012], [5.631, 3.853, 2.017], [9.648, 2.428, 6.283], [1.89, 1.961, 4.078], [6.254, 6.068, 10.12], [3.908, 1.71, 2.145], [4.958, 8.412, 5.297], [3.882, 1.192, 5.899], [2.262, 1.87, 10.057], [4.404, 6.325, 2.72], [0.363, 0.432, 1.74], [10.213, 9.43, 7.459], [4.997, 2.603, 4.234], [9.012, 0.238, 5.361], [8.98, 7.206, 8.899], [5.092, 8.242, 8.587], [8.027, 1.185, 8.198], [7.529, 5.362, 4.368], [1.47, 4.287, 5.252], [6.371, 0.45, 5.891], [6.854, 3.399, 9.712], [6.408, 8.565, 2.361], [3.853, 5.672, 7.992], [9.643, 7.858, 1.812], [2.23, 7.8, 9.244], [2.071, 3.275, 7.77], [0.438, 5.362, 3.163], [0.723, 6.824, 7.057], [2.931, 4.275, 2.917], [1.0, 3.209, 1.615], [3.942, 7.448, 0.258], [2.813, 9.222, 6.574], [7.72, 8.622, 10.483], [7.162, 6.147, 1.906], [4.541, 0.159, 8.628], [7.163, 2.797, 5.969], [4.834, 3.153, 7.349], [6.174, 0.576, 2.584], [10.365, 9.222, 10.298], [2.009, 10.218, 8.897], [4.712, 5.058, 5.08], [9.295, 5.875, 0.316], [7.759, 2.707, 3.17], [3.921, 10.328, 3.547], [10.209, 2.768, 3.819], [9.388, 3.631, 8.685], [0.797, 10.035, 4.407], [2.769, 10.088, 0.75], [9.101, 3.232, 0.609], [10.08, 7.711, 4.497], [8.713, 10.269, 2.621], [3.998, 4.423, 10.271], [1.767, 5.848, 0.833], [7.459, 9.049, 7.546], [10.28, 1.297, 9.478], [1.083, 1.011, 6.902], [1.797, 8.319, 2.628], [8.063, 0.903, 0.188], [7.451, 8.104, 4.797], [2.368, 6.783, 4.683], [6.637, 5.899, 7.488]], "Sn": [[0.234, 2.529, 7.953], [5.478, 4.542, 8.717], [5.564, 7.082, 1.271], [3.79, 9.255, 9.83], [6.951, 7.492, 8.764], [1.091, 0.266, 10.545], [8.576, 3.724, 4.868], [2.308, 6.359, 2.663], [10.657, 9.315, 2.702], [2.75, 5.953, 9.696], [7.187, 10.076, 1.191], [0.085, 4.613, 0.561], [0.508, 6.09, 5.163], [1.327, 8.684, 7.722], [0.249, 1.171, 5.107]]}}, "run_times": ["r²SCAN response to a field in our DFT code, 4 runs (100 to 103 atoms): 25 to 30 s each on one H100."]}